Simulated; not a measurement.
{"formula": "Pd9InBi2", "space_group": "P4/mmm", "property": "orbital make-up of the electronic states", "method": {"name": "r²SCAN, with Löwdin's projections of the states", "program": "our DFT code", "known_error": "In our tests on 61 crystals, our DFT code and VASP agreed within 0.05 eV on a centre and 1 point on a share nine times in ten, but another choice of orbitals often changes a share by 10 to 60% of itself, and typically moves a centre by 0.1 eV, or by 0.3 for an early metal's d and 0.7 for a metal's p."}, "notes": ["Our DFT code projects the states on free atoms' orbitals, made orthogonal by Löwdin's method, and our own script averages over energy, so counts and shares are approximate.", "A shell's centre is the mean energy of the middle 80% of its filled states, over all its element's atoms, and its marks are the means around their 10% and 90% points. Its count includes its share of the bonds, so a formally empty shell has one too.", "Energies are from the Fermi level, and states are counted down to −12 eV, or −17 for In 5s, In 5p, Bi 6s and Bi 6p. A shell may have gaps between its marks, so its centre is a mean and needn't be a level. Weight in a distant band can pull a mark far out, and the centre too.", "Densities of states are of both spins, and are converged to about 5%, except beside narrow peaks and in dips. Those at the Fermi level are averaged over about 0.1 eV, so beside a steep edge they take in its tail.", "The rest of the states lies in shells that aren't named, such as most elements' outer s, or in no orbital, as between the atoms. Most metals' empty p shells aren't projected on, so their neighbours' counts and shares take in part of that weight.", "These states are calculated without spin–orbit coupling, which would split Bi 6p and In 5p."], "values": {"filled_shells": {"Pd 4d": {"electrons_per_atom": 9.3, "centre_eV": -2.89, "lower_mark_eV": -4.7, "upper_mark_eV": -1.3}, "In 5s": {"electrons_per_atom": 1.2, "centre_eV": -6.06, "lower_mark_eV": -8.0, "upper_mark_eV": -1.0}, "In 5p": {"electrons_per_atom": 1.9, "centre_eV": -3.97, "lower_mark_eV": -6.0, "upper_mark_eV": -1.6}, "Bi 6s": {"electrons_per_atom": 1.7, "centre_eV": -11.48, "lower_mark_eV": -12.8, "upper_mark_eV": -2.5}, "Bi 6p": {"electrons_per_atom": 2.9, "centre_eV": -4.8, "lower_mark_eV": -6.3, "upper_mark_eV": -1.6}}, "states_at_the_fermi_level_per_eV_per_atom": 0.31, "mean_states_per_eV_per_atom_in_ranges_from_the_fermi_level": {"−1.5 to 0 eV": 0.73, "−0.3 to 0 eV": 0.2, "0 to 0.3 eV": 0.5, "0 to 1.5 eV": 0.44}, "shares_at_the_fermi_level_percent": {"Pd 4d": 55, "Bi 6p": 27, "In 5p": 4, "Bi 6s": 2, "In 5s": 1, "the rest": 11}, "states_at_the_fermi_level_per_eV_per_atom_of_its_element": {"Pd 4d": 0.23, "In 5s": 0.041, "In 5p": 0.17, "Bi 6s": 0.04, "Bi 6p": 0.5}}, "structure": {"cell": {"a": 4.071, "c": 12.155}, "sites": [["Pd", "1a", 0, 0, 0], ["Pd", "2e", 0, 0.5, 0.5], ["Pd", "2g", 0, 0, 0.3337], ["Pd", "4i", 0, 0.5, 0.1611], ["In", "1c", 0.5, 0.5, 0], ["Bi", "2h", 0.5, 0.5, 0.3266]], "relaxed_in": "r²SCAN", "starting_structure": "a calculated one from the Alexandria database"}, "ground_state": {"method": "r²SCAN", "program": "our DFT code", "energy_above_hull_meV_per_atom": 4, "magnetic_order": "none"}, "notes_on_the_results": {"notes": ["Within 1.5 eV of the Fermi level the density of states, per eV and atom and averaged over about 0.1 eV, is highest (1.84) at the lower end of that range. Within 1.5 eV of the Fermi level it is lowest (0.12) at −0.35 eV.", "The remaining notes are on the crystal's structure and ground state.", "Spin–orbit coupling takes the ground state's density of states at the Fermi level from 0.31 to 0.39 per eV per atom."]}, "run_times": {"this_property": ["Our DFT code, r²SCAN single point with density of states (12 atoms, 243 k-points, 1,536-point k-mesh for the density of states): 27 s on 16 vCPUs (AMD EPYC)."]}}